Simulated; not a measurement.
{"formula": "ScZr4Ti", "space_group": "C2/c", "property": "electric field gradients and quadrupole couplings", "method": {"name": "r²SCAN", "program": "dft", "known_error": "In our tests on 74 crystals, 83 quadrupole couplings of various elements lay typically 10% from the measured ones, and within 25% four times in five, though small ones can be far off."}, "notes": ["The gradients are for atoms at rest. Vzz is the tensor's principal value of largest size. A coupling is the size of eQVzz/h, for the isotope's tabulated quadrupole moment Q (Stone, IAEA, INDC(NDS)-0833, 2021). A site's number counts its element's sites in the structure's order."], "caution": "Some of these results are doubtful; see the notes after them.", "values": {"sites": {"Sc": {"Vzz_1e21_V_per_m2": -2.54, "asymmetry": 0.46, "Vzz_axis": "at 84° to its shortest bond (to Zr)", "isotope": "45Sc", "quadrupole_coupling_size_MHz": 13.5, "highest_NQR_line_MHz": 2.84}, "Zr1": {"Vzz_1e21_V_per_m2": 6.1, "asymmetry": 0.51, "isotope": "91Zr", "quadrupole_coupling_size_MHz": 26.0, "highest_NQR_line_MHz": 7.45}, "Zr2": {"Vzz_1e21_V_per_m2": -7.61, "asymmetry": 0.83, "isotope": "91Zr", "quadrupole_coupling_size_MHz": 32.4, "highest_NQR_line_MHz": 8.81}, "Ti": {"Vzz_1e21_V_per_m2": 4.38, "asymmetry": 0.21, "isotope": "49Ti", "quadrupole_coupling_size_MHz": 26.2, "highest_NQR_line_MHz": 5.58}}}, "structure": {"cell": {"a": 7.641, "b": 13.059, "c": 5.833, "beta": 111.53}, "sites": [["Sc", "4e", 0, 0.0967, 0.25], ["Zr", "8f", 0.0922, 0.3082, 0.5476], ["Zr", "8f", 0.2056, 0.1079, 0.8559], ["Ti", "4e", 0, 0.5021, 0.25]], "relaxed_in": "r²SCAN", "starting_structure": "a calculated one from the Alexandria database"}, "ground_state": {"method": "r²SCAN", "program": "dft", "energy_above_hull_meV_per_atom": 97, "magnetic_order": "none"}, "notes_on_the_results": {"notes": ["At Zr1, Zr2 and Ti, a coarser mesh of k-points may change the gradient by up to a quarter, or by 0.04 × 10²¹ V/m² where it is small.", "Where the asymmetry is near 1, Vzz's sign and axis say little."]}, "run_times": {"this_property": ["r²SCAN single point with electric field gradients, 2 runs (12 atoms): 19 s (336 k-points) and 42 s (750 k-points) on 16 vCPUs (Intel Xeon)."]}}